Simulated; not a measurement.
{"formula": "Sr2IrP", "space_group": "Amm2", "property": "electric field gradients and quadrupole couplings", "method": {"name": "r²SCAN+rVV10", "program": "dft", "known_error": "These runs use's own PAW data, which differ from the ground state's."}, "notes": ["The gradients are for atoms at rest. Vzz is the tensor's principal value of largest size. A coupling is the size of eQVzz/h, for the isotope's tabulated quadrupole moment Q (Stone, IAEA, INDC(NDS)-0833, 2021). A site's number counts its element's sites in the structure's order.", "Spin–orbit coupling is left out, which can move the gradients at and beside Ir. In our tests it moved some heavy elements' by next to nothing, and Bi's in Bi₂Se₃ by over half."], "caution": "Some of these results are doubtful; see the notes after them.", "structure": {"cell": {"a": 4.4, "b": 4.693, "c": 9.983}, "sites": [["Sr", "2a", 0, 0, 0], ["Sr", "2b", 0.5, 0, 0.2981], ["Ir", "2a", 0, 0, 0.6879], ["P", "2b", 0.5, 0, 0.6125]], "relaxed_in": "r²SCAN+rVV10", "starting_structure": "a calculated one from the Alexandria database"}, "values": {"sites": {"Sr1": {"Vzz_1e21_V_per_m2": 5.52, "asymmetry": 0.33, "isotope": "87Sr", "quadrupole_coupling_size_MHz": 40.7, "highest_NQR_line_MHz": 6.72}, "Sr2": {"Vzz_1e21_V_per_m2": -3.88, "asymmetry": 0.15, "isotope": "87Sr", "quadrupole_coupling_size_MHz": 28.6, "highest_NQR_line_MHz": 4.76}, "Ir": {"Vzz_1e21_V_per_m2": -52.8, "asymmetry": 0.06, "Vzz_axis": "along a", "isotope": "191Ir", "quadrupole_coupling_size_MHz": 1041, "highest_NQR_line_MHz": 521}, "P": {"Vzz_1e21_V_per_m2": -2.19, "asymmetry": 0.46}}}, "ground_state": {"method": "r²SCAN+rVV10", "program": "dft", "energy_above_hull_meV_per_atom": 111, "magnetic_order": "none"}, "notes_on_the_results": {"notes": ["By Löwdin's projections in the DFT code, Ir's d orbitals hold 8.24 electrons, and dxy + dx²−y² − (dxz + dyz)/2 − dz² is +0.31, with z along the axis of Vzz. These counts move charge from anions to cations, so they compare only between sites with like neighbours, and to about 0.03 electron. A positive imbalance makes Vzz more positive, but uneven p orbitals, which aren't counted, often outweigh it.", "The gradient at Ir is less sure than the known error says.", "At Sr1, Sr2 and P, a coarser mesh of k-points may change the gradient by up to a quarter, or by 0.04 × 10²¹ V/m² where it is small."]}, "run_times": {"this_property": ["r²SCAN+rVV10 single point with electric field gradients (4 atoms, 9,750 k-points): 78 s on 4 vCPUs (AMD EPYC).", "r²SCAN+rVV10 single point with electric field gradients on a coarser k-mesh as a check (4 atoms, 3,744 k-points): 33 s on 4 vCPUs (Intel Xeon).", "r²SCAN+rVV10 single point (4 atoms, 2,048 k-points): 23 s on 16 vCPUs (Intel Xeon).", "Together these used 14 vCPU-minutes."]}}